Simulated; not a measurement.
{"formula": "Ta3N5", "space_group": "Cmcm", "property": "a dopant's or impurity's charge states, levels and formation energy", "of": {"defect": "Be on Ta's site", "site": ["Ta", "8f", 0, 0.1334, 0.56]}, "series": ["Guests on Ta's site in Ta3N5 (Cmcm)", "Be on Ta's site in different crystals"], "results": {"r²SCAN": {"method": {"name": "r²SCAN supercell at one k-point, searched from several starting structures in PBEsol, corrected for its size, and set against HSE06's band edges, with the energies of the states that are stable or nearly so from a larger supercell of 160 atoms", "program": "VASP 6.6.1 for the supercells and the alignment of the band edges, and our DFT code for the host's permittivities, gap in HSE06 and competing phases, with our own scripts for the search, the relaxations and the size correction", "known_error": "As it's run here, against 16 measured levels of s and p elements on a site (12 in Si or Ge), this method was 0.09 eV off on average, or 7% of the gap (34% at worst), where guessing mid-gap is 31% off. That passed our mark. It gave no value for 2 more. The tests of the method as it's run here weren't blind: the calculation, and our rules for which values count, were refined after results on those cases had been seen, though nothing was fitted to them. Formation energies were checked only for 8 interstitial 3d metals in Si, and were 0.43 eV (16%) from measured ones on average, and mostly too low.", "formation_energies": "They are VASP's, all raised by 0.02 eV, which is our DFT code's difference from it on single points at a charge of +1, each with its own elements. That is because VASP's PAW files here are lighter."}, "values": {"host_band_gap_in_HSE06_eV": 2.27, "stable_charges": [1, -3], "further_charges_may_be_stable": true, "transition_levels": [{"charges": "+1/-3", "above_valence_band_eV": 1.2, "below_conduction_band_eV": 1.07}], "formation_energy_with_fermi_level_at_valence_band_top_eV": {"+1": 3.35, "0": 4.82, "-1": 6.17, "-3": 8.14}, "formation_energy_with_fermi_level_in_mid_gap_eV": 4.49, "growth_for_these_energies": {"chemical_potentials_from_elements_at_0_K_eV": {"Be": -1.37, "Ta": -1.74}, "in_equilibrium_with": ["solid Be₃N₂ from the Materials Project", "solid Ta₃N₄ (structure from our own calculations)"]}, "capture_of_a_carrier": {"charge_before": 0, "captures": "hole", "zero_phonon_line_eV": 1.47, "relaxation_energy_eV": 0.69, "mean_phonon_energy_meV": 87, "huang_rhys_factor": 7.9, "classical_barrier_to_nonradiative_capture_eV": 0.22, "emission_peak_if_radiative_eV": 0.78, "emission_width_at_300_K_eV": 0.6}}, "bader_charges": {"method": "Bader's partition of r²SCAN's density in our DFT code, on VASP's structures and spins, in units of e. They are usually much smaller than formal charges.", "by_the_cell's_charge": {"+1": {"guest": 1.75, "atom_that_it_replaces": 2.69, "nearest_neighbours": [{"element": "N", "count": 5, "mean_charge": -1.49, "in_the_perfect_crystal": -1.65}]}, "−3": {"guest": 1.73, "atom_that_it_replaces": 2.69, "nearest_neighbours": [{"element": "N", "count": 3, "mean_charge": -1.77, "in_the_perfect_crystal": -1.59}]}}}, "second_code": {"method": "Our DFT code repeated the stable states in r²SCAN as single points on VASP's structures and spins, with its own PAW files and its own energies of the elements. It then searched each for a lower electronic state, with the spin free and the atoms held. The structures, the band edges, any change in a larger supercell and any hydrogen-like estimate are taken from the first calculation, so those aren't checked.", "formation_energy_from_the_elements_in_mid_gap": {"VASP_eV": 4.84, "dft_eV": 4.87, "difference_as_percent": 0.5}, "search_by_charge": {"+1": "It found no state more than 0.05 eV lower.", "−3": "It found no state more than 0.05 eV lower."}}}, "HSE06": {"method": {"name": "HSE06 supercell at one k-point, with the atoms relaxed from where r²SCAN left them after a search in PBEsol, and corrected for its size, with r²SCAN's changes of energy in a larger supercell of 160 atoms", "program": "Our DFT code, after the semilocal runs in VASP 6.6.1, with our own scripts for the search, the relaxations and the size correction", "known_error": "As it's run here, against 18 measured levels of s and p elements on a site (13 in Si or Ge), this method was 0.08 eV off on average, or 9% of the gap (36% at worst), and mostly too high, where guessing mid-gap is 32% off. That passed our mark. The tests of the method as it's run here weren't blind: the calculation, and our rules for which values count, were refined after results on those cases had been seen, though nothing was fitted to them."}, "values": {"host_band_gap_eV": 2.27, "stable_charges": null, "transition_levels": [{"charges": "+1/-3", "above_valence_band_eV": null, "below_conduction_band_eV": null}]}}, "DD-RSH-CAM": {"method": {"name": "DD-RSH-CAM supercell at one k-point, with the atoms relaxed from where r²SCAN left them after a search in PBEsol, and corrected for its size, with r²SCAN's changes of energy in a larger supercell of 160 atoms", "program": "Our DFT code, after the semilocal runs in VASP 6.6.1, with our own scripts for the search, the relaxations and the size correction", "known_error": "As it's run here, against 16 measured levels of s and p elements on a site (13 in Si or Ge), this method was 0.10 eV off on average, or 10% of the gap (42% at worst), and mostly too high, where guessing mid-gap is 31% off. That passed our mark. It gave no value for 2 more. The tests of the method as it's run here weren't blind: the calculation, and our rules for which values count, were refined after results on those cases had been seen, though nothing was fitted to them."}, "values": {"host_band_gap_eV": 2.31, "stable_charges": null, "transition_levels": [{"charges": "+1/-3", "above_valence_band_eV": null, "below_conduction_band_eV": null}]}}}, "agreement": "This defect has settled charges or levels only in r²SCAN, so no other functional confirms them.", "formation_energy_from_the_elements_in_mid_gap": {"about": "The guest comes from its element at 0 K, and any atom that it replaces returns to its own, so no compound limits their chemical potentials. The Fermi level is in the middle of HSE06's gap, and each method has its own lowest charge there. The elements have r²SCAN's structures and magnetic orders in each method, but for weak moments and moves worth under 0.05 eV, and any change that r²SCAN found in a larger supercell is added in each. Unless it's noted otherwise, the r²SCAN and rev-vdW-DF2 values are VASP's, shifted by our DFT code's difference from it on single points in r²SCAN. The HSE06 value comes from the same code and supercells as its levels, with no dispersion forces. The rev-vdW-DF2 value comes from single points in VASP on r²SCAN's structures and spins, at each charge within 0.5 eV of the lowest in r²SCAN. HSE06's and rev-vdW-DF2's formation energies haven't been checked against measurements. The charge in mid-gap is +1 in r²SCAN, −3 in rev-vdW-DF2.", "r²SCAN": {"program": "VASP, shifted towards our DFT code", "charge": 1, "energy_eV": 4.87}, "HSE06": {"no_value": "It isn't settled in this method."}, "rev-vdW-DF2": {"program": "VASP, shifted towards our DFT code", "charge": -3, "energy_eV": 4.49}, "agreement": {"on_the_sign": "they agree", "spread_eV": 0.38, "spread_as_percent_of_the_mean_size": 8}}, "explaining_quantities": {"about": "These are for the first supercell, and the charges that came out stable, except those whose energy is only an estimate. Each functional relaxes from the last one's structure, and stops once it's predicted to gain under 8 meV more (16 in r²SCAN, after its first step), so distances may be a few hundredths of an Å off its own minimum, or still the last one's. One k-point can split bonds that should be equal, by as much as 6% for a soft centre in a narrow gap, and so a splitting of that size doesn't show a real distortion. A guest's move off its site may be false too. Orbitals are Kohn–Sham ones at the supercell's one k-point, which misses the band edges, and count from that functional's own valence-band top with no correction for the cell's charge, so they aren't transition levels. The nearest atoms needn't all be bonded.", "host_band_edges_on_r²SCAN's_structure_with_the_mean_potentials_aligned": {"r²SCAN": {"valence_band_top_eV": 0.0, "conduction_band_bottom_eV": 1.58}, "HSE06": {"valence_band_top_eV": -0.42, "conduction_band_bottom_eV": 1.85}}, "host_static_permittivity_in_r²SCAN_principal_values": [33.6, 38.1, 57.0], "r²SCAN": {"moments_and_shares": "within VASP's atomic spheres", "nearest_atoms_of_the_replaced_atom_Å": {"N": [1.95, 2.03, 2.04, 2.04, 2.23, 2.26]}, "by_charge": {"+1": {"nearest_atoms_Å": {"N": [1.72, 1.83, 1.86, 1.9, 2.03, 2.55]}, "guest_off_its_site_Å": 0.62, "largest_move_of_a_host_atom_Å": 1.48, "the_cell's_moment_μB": 0, "highest_filled_orbital": {"eV": -0.17, "percent_on_the_guest": 1}, "lowest_empty_orbital": {"eV": 1.33, "percent_on_the_guest": 0}}, "-3": {"nearest_atoms_Å": {"N": [1.64, 1.68, 1.72, 2.83, 2.87], "Ta": [2.51]}, "guest_off_its_site_Å": 0.78, "largest_move_of_a_host_atom_Å": 0.26, "the_cell's_moment_μB": 0, "highest_filled_orbital": {"eV": -0.17, "percent_on_the_guest": 1}, "lowest_empty_orbital": {"eV": 2.15, "percent_on_the_guest": 0}}}}, "HSE06": {"moments_and_shares": "Hirshfeld's and Voronoi's, in our DFT code", "nearest_atoms_of_the_replaced_atom_Å": {"N": [1.95, 2.03, 2.04, 2.04, 2.23, 2.25]}, "by_charge": {"+1": {"is_settled": false, "nearest_atoms_Å": {"N": [1.73, 1.84, 1.87, 1.9, 2.05, 2.54]}, "guest_off_its_site_Å": 0.62, "largest_move_of_a_host_atom_Å": 1.48, "the_cell's_moment_μB": 0, "highest_filled_orbital": {"eV": -0.18, "percent_on_the_guest": 1}, "lowest_empty_orbital": {"eV": 2.38, "percent_on_the_guest": 1}}, "-3": {"is_settled": false, "nearest_atoms_Å": {"N": [1.64, 1.68, 1.71, 2.88, 2.89], "Ta": [2.51]}, "guest_off_its_site_Å": 0.8, "largest_move_of_a_host_atom_Å": 0.26, "the_cell's_moment_μB": 0, "highest_filled_orbital": {"eV": -0.2, "percent_on_the_guest": 1}, "lowest_empty_orbital": {"eV": 2.88, "percent_on_the_guest": 0}}}}, "DD-RSH-CAM": {"moments_and_shares": "Hirshfeld's and Voronoi's, in our DFT code", "nearest_atoms_of_the_replaced_atom_Å": {"N": [1.95, 2.03, 2.04, 2.04, 2.23, 2.25]}, "by_charge": {"+1": {"is_settled": false, "nearest_atoms_Å": {"N": [1.74, 1.84, 1.86, 1.89, 2.07, 2.53]}, "guest_off_its_site_Å": 0.61, "largest_move_of_a_host_atom_Å": 1.49, "the_cell's_moment_μB": 0, "highest_filled_orbital": {"eV": -0.17, "percent_on_the_guest": 2}, "lowest_empty_orbital": {"eV": 2.5, "percent_on_the_guest": 1}}, "-3": {"is_settled": false, "nearest_atoms_Å": {"N": [1.64, 1.68, 1.71, 2.88, 2.9], "Ta": [2.51]}, "guest_off_its_site_Å": 0.81, "largest_move_of_a_host_atom_Å": 0.26, "the_cell's_moment_μB": 0, "highest_filled_orbital": {"eV": -0.2, "percent_on_the_guest": 1}, "lowest_empty_orbital": {"eV": 2.92, "percent_on_the_guest": 0}}}}}, "structure": {"host": {"relaxed_in": "r²SCAN", "relaxed_by": "our DFT code", "cell": {"a": 3.872, "b": 10.262, "c": 10.298}, "sites": [["Ta", "4c", 0, 0.1966, 0.25], ["Ta", "8f", 0, 0.1334, 0.56], ["N", "4c", 0, 0.763, 0.25], ["N", "8f", 0, 0.047, 0.1187], ["N", "8f", 0, 0.3079, 0.0741]], "starting_structure": "a measured one from the Crystallography Open Database"}, "defect_in_r²SCAN": {"supercell_vectors_Å": [[0.0, -10.262, 0.0], [0.0, 0.0, 10.298], [-9.681, -5.131, 0.0]], "the_16_nearest_atoms_from_the_guest_by_charge_Å": {"+1": [["N", 0.08, -1.55, -0.74], ["N", 0.07, 0.46, 1.77], ["N", -1.86, 0.06, -0.02], ["N", 0.07, 1.11, -1.53], ["N", 2.03, 0.06, -0.02], ["N", 0.09, -1.56, -2.02], ["Ta", -1.87, 1.14, 1.75], ["Ta", 2.02, 1.12, 1.73], ["Ta", -1.83, 1.77, -1.38], ["Ta", 1.98, 1.75, -1.37], ["N", -1.82, 2.72, 0.46], ["N", 1.95, 2.71, 0.46], ["Ta", 0.07, 0.16, -3.45], ["Ta", 0.07, -0.56, 3.64], ["Ta", -3.75, -0.58, -0.17], ["Ta", 0.08, -3.54, -1.55]], "-3": [["N", 0.38, -1.4, 0.76], ["N", -1.28, 1.04, 0.31], ["N", 0.43, -0.37, -1.62], ["Ta", 0.59, -2.21, -1.05], ["N", 2.57, 1.15, 0.31], ["N", 0.6, 2.45, -1.38], ["N", 0.61, 1.67, 2.31], ["Ta", 0.58, 1.09, -2.96], ["Ta", -3.23, 0.47, 0.18], ["Ta", -1.27, 2.17, 2.1], ["Ta", -1.3, 2.82, -1.05], ["N", -1.34, -2.9, -1.22], ["Ta", 0.58, -2.85, 2.06], ["N", -3.25, -1.39, 0.78], ["N", -3.26, -0.43, -1.67], ["N", -1.36, 1.77, -3.03]]}}}, "notes": {"on all the methods": ["Charges from +1 to −3 were calculated, in a supercell of 80 atoms whose images lie 10.3 Å apart. There, at one mean-value k-point, away from Γ, VASP relaxed 131 defect structures with PBEsol, and then, with r²SCAN, the best at each charge that the defect held. A relaxation stops, often at its first step in the second functional, once it is predicted to gain under 4 meV more in the first or 8 meV in the second (16 after its first step), and that gain is counted. One that runs out of steps may have up to 50 meV left. The size correction (after Kumagai and Oba) uses a static permittivity of 34 to 57 by axis. Of the structures in PBEsol, 48 began from random distortions on the reported site, at charges of +1, 0, −1 and −3, and 13 of these came to no usable end. Where PBEsol left other forms near the best there, the lowest few were relaxed in r²SCAN too. Last, five in PBEsol began from the best structure of a nearby charge. That stage found no clearly lower state that is counted. Each of two sites of Ta had its own search through the charges. The numbers here are for the site Ta2, on which the defect costs least in r²SCAN, to within 0.05 eV, at a charge of +1.", "The levels on the other site are only for information, and are from r²SCAN's energies in the first supercell, counted from HSE06's valence-band top. On Ta1 it costs 0.03 eV less in mid-gap, and has (+3/−3) at 1.04 eV.", "This Be has no valence electron left to give once the defect's charge is −3, so at +1 the further holes are on the host's atoms.", "Only the nearest neighbours are listed, so longer bonds may be left out.", "An element's sites are numbered in the order in which the structure lists them.", "Every value leaves out spin–orbit coupling, which in r²SCAN hardly changes the host's gap.", "The host was relaxed with its symmetry kept. On a coarser k-mesh that both codes took, VASP's gap with the supercell's PAW files differs from our DFT code's in HSE06 by −0.074 eV (−3.2%), and in DD-RSH-CAM by −0.147 eV (−6.4%). The conduction-band bottom is set by our DFT code's gap, so depths below it from VASP's cells would change by as much against VASP's own.", "DD-RSH-CAM's share of exact exchange comes from the electronic permittivity in r²SCAN, and wasn't made self-consistent. Fitted to the screening in the random-phase approximation on r²SCAN's bands, its inverse range is 1.43 Å⁻¹.", "The search can still miss a lower structure. In 91 settled defects of a random sample, twelve further random starting structures at each charge that they held lowered the least energy at some Fermi level by over 0.1 eV in 11, in r²SCAN's first supercell. The median of those falls was 0.4 eV (17% of the gap), and the largest 1.9 eV. Counting unstable charges too, 27 of 424 states fell by over 0.1 eV. This record's values include no such further random structures.", "To scale any error here, 0.1 eV is 4.4% of this crystal's gap in HSE06. The tests and other runs of ours that the methods' notes cite mostly used earlier builds of the programs."], "on r²SCAN": ["Aligned by the mean electrostatic potential, HSE06's valence-band top lies 0.42 eV below r²SCAN's, and its conduction-band bottom 0.26 eV above r²SCAN's, whose gap is 1.58 eV with the supercell's settings. Unless it is said below, a deep level stays put while those edges move, so its depth changes by that edge's shift.", "With r²SCAN, VASP also relaxed the states that are stable or nearly so in a larger supercell, of 160 atoms whose images lie 12.9 Å apart, and corrected them likewise. That changed their energies by −0.02 eV at +1, −0.01 eV at 0, +0.10 eV at −1 and +0.07 eV at −3. The results include those changes, while the structures and the relaxation that follows a capture are the first cell's. Any other charge takes the change of the nearest one that was repeated. Counting from the valence-band top, the first cell alone gave (+1/−3) unsettled at 1.18 eV.", "The level (+1/−3) is where those two charges cross, but the charge −2 may be stable between them, since its hole might trap itself in so polar a crystal, and no distortion that would trap it was calculated. Whatever that state's energy, the charges −1 and −3 cross 0.98 eV above the valence-band top and 1.29 eV below the conduction-band bottom. The charge of +1 may not be stable at all, since the state at a charge of −2 may lie lower.", "At a charge of −3, it has 3 N at 1.64 to 1.72 Å, where Ta had 6 N at 1.95 to 2.26 Å (of which 3 N are now 2.83 to 2.92 Å away), and lies 0.8 Å off the site. At a charge of +1, it has 5 N at 1.72 to 2.03 Å, where Ta had 6 N at 1.95 to 2.26 Å (of which 1 N is now 2.55 Å away), and lies 0.6 Å off the site, and one N atom has moved 1.5 Å off its site, and two N have formed a bond of 1.28 Å.", "At a charge of −1 it or the atoms near it can rearrange, but the best such structure that was found misses being stable by 0.43 eV where it comes nearest: it has 3 N at 1.66 to 1.74 Å, where Ta had 6 N at 1.95 to 2.26 Å (of which 3 N are now 2.65 to 3.44 Å away), and lies 0.8 Å off the site, and one N atom has moved 0.8 Å away from the defect's site, and two N have formed a bond of 1.46 Å.", "By these energies the crystal can't form from N₂ at 1000 K and 1 bar (−1.03 eV for N), so the growth that needs the least of that gas is taken, whether or not it is the best.", "At a charge of 0 the defect can capture a hole from the valence-band top, which frees 1.47 eV. The atoms then move, by 2.0 amu^½ Å in mass-weighted distance, and give 0.69 eV to phonons, so the emission peaks at 0.78 eV. Of that relaxation, 0.15 eV is the correction for the cell's size, mostly for the ions' polarisation beyond it. The motion and its forces are only those within the cell. By the forces that set off that motion, the phonons' mean energy is 87 meV, and so the Huang–Rhys factor is 7.9. That makes the band 0.57 eV wide at half its height in the cold, and 0.60 eV at 300 K. The two states' parabolas cross 0.22 eV up, which is the classical barrier to capture without light. Any error in HSE06's gap passes into these energies. This capture is at the level (+1/0), 1.47 eV above the valence-band top and 0.80 eV below the conduction-band bottom. That isn't among the levels above, since the state at a charge of 0 misses being stable by 0.27 eV where it comes nearest. In that state, with one unpaired electron and 71% of the atoms' spin on two N, it has 5 N at 1.69 to 2.09 Å, where Ta had 6 N at 1.95 to 2.26 Å (of which 1 N is now 2.54 Å away), and lies 0.6 Å off the site, and one N atom has moved 1.4 Å off its site, and two N have formed a bond of 1.35 Å. Stiff modes rule the phonons' mean energy, so the Huang–Rhys factor is a lower bound. In our tests of an earlier version of this method in GaN, emission peaks were 0.15 to 0.9 eV too low, or 4 to 26% of its gap.", "These further numbers aren't settled. By r²SCAN's own states, at +1, 0, −1 and −3, (+1/−3) lies 1.07 eV below the conduction-band bottom. With a calculated band mass of 0.58 free-electron masses, a hydrogen-like model would bind the hole at a charge of −2 by roughly 0.04 eV.", "The chemical potentials rest on energies at 0 K in r²SCAN, by our DFT code, of the elements, the host and any competing phases, each relaxed within its symmetry and searched for lower magnetic states in small cells. Those phases were picked from lists of known and predicted crystals by earlier calculations and learned potentials' estimates, so one may have been missed. Unmeasured cells that seem to be only the host with a little of the guest weren't counted.", "The potentials depend on a compound of which our lists have no measured structure. If it isn't really so stable, the defect would usually cost less."], "on HSE06": ["Our DFT code then relaxed the perfect cell and four of the defect's structures in HSE06, on the same lattice. The perfect cell's atoms moved by up to 0.01 Å, which gained 0.03 eV, and the defect's structures were given the same moves beforehand. The valence-band top and the gap of 2.27 eV are HSE06's by our DFT code for the crystal's own cell, whose atoms were relaxed likewise, but on a k-mesh and with its symmetry kept. That hardly changed the gap.", "At each structure's end our DFT code searched for a lower electronic state, with the net spin free. The atoms were held in that search, so it can miss a state that is lower only once they have moved. For the states that count it found none more than 0.03 eV lower.", "With r²SCAN, VASP also relaxed the states that are stable or nearly so in a larger supercell, of 160 atoms whose images lie 12.9 Å apart, and corrected them likewise. That changed their energies by −0.02 eV at +1, −0.01 eV at 0, +0.10 eV at −1 and +0.07 eV at −3. HSE06 wasn't run in that cell, and its energies at those charges are given the same changes. Any other charge takes the change of the nearest one that was repeated.", "As the Fermi level rises through the gap, the defect's charge seems to go from +1 to −3. (+1/−3) isn't settled: at a charge of −2, its hole might trap itself in so polar a crystal, and no distortion that would trap it was calculated. Whatever that state's energy, the charges −1 and −3 cross 1.09 eV above the valence-band top and 1.18 eV below the conduction-band bottom. The charge of +1 may not be stable at all, since the state at a charge of −2 may lie lower.", "Counting from the valence-band top, the study from r²SCAN's energies, in the same gap, has (+1/−3) unsettled at 1.20 eV.", "At a charge of −3, it has 3 N at 1.64 to 1.71 Å, where Ta had 6 N at 1.95 to 2.25 Å (of which 3 N are now 2.88 to 2.95 Å away), and lies 0.8 Å off the site. At a charge of +1, it has 5 N at 1.73 to 2.05 Å, where Ta had 6 N at 1.95 to 2.25 Å (of which 1 N is now 2.54 Å away), and lies 0.6 Å off the site, and one N atom has moved 1.5 Å off its site, and two N have formed a bond of 1.25 Å.", "At a charge of −1 it can rearrange, but the best such structure that was found misses being stable by 0.51 eV where it comes nearest: it has 3 N at 1.66 to 1.74 Å, where Ta had 6 N at 1.95 to 2.25 Å (of which 3 N are now 2.68 to 3.44 Å away), and lies 0.8 Å off the site, and one N atom has moved 0.8 Å away from the defect's site, and two N have formed a bond of 1.47 Å.", "The defect's own relaxation in HSE06 gained 0.04 eV at +1, 0.02 eV at 0, 0.03 eV at −1 and 0.02 eV at −3.", "The following capture's numbers are only for information, and aren't settled, since one of its two states isn't counted as stable. At a charge of 0 the defect can capture a hole from the valence-band top, which frees 1.61 eV. The atoms then move, by 2.3 amu^½ Å in mass-weighted distance, and give 0.85 eV to phonons, so the emission peaks at 0.76 eV. Of that relaxation, 0.16 eV is the correction for the cell's size, mostly for the ions' polarisation beyond it. The motion and its forces are only those within the cell. By the forces that set off that motion, the phonons' mean energy is 99 meV, and so the Huang–Rhys factor is 8.6. That makes the band 0.68 eV wide at half its height in the cold, and 0.70 eV at 300 K. The two states' parabolas cross 0.17 eV up, which is the classical barrier to capture without light. Any error in HSE06's gap passes into these energies. This capture is at the level (+1/0), 1.61 eV above the valence-band top and 0.66 eV below the conduction-band bottom. That isn't among the levels above, since the state at a charge of 0 misses being stable by 0.26 eV where it comes nearest. In that state, with one unpaired electron and 68% of the atoms' spin on two N, it has 5 N at 1.70 to 2.13 Å, where Ta had 6 N at 1.95 to 2.25 Å (of which 1 N is now 2.54 Å away), and lies 0.6 Å off the site, and one N atom has moved 1.4 Å off its site, and two N have formed a bond of 1.34 Å.", "These further numbers aren't settled. By HSE06's own states, at +1, 0, −1 and −3, (+1/−3) lies 0.92 eV below the conduction-band bottom."], "on DD-RSH-CAM": ["Our DFT code then relaxed the perfect cell and four of the defect's structures in DD-RSH-CAM, on the same lattice. The perfect cell's atoms moved by up to 0.01 Å, which gained 0.04 eV, and the defect's structures were given the same moves beforehand. The valence-band top and the gap of 2.31 eV are DD-RSH-CAM's by our DFT code for the crystal's own cell, whose atoms were relaxed likewise, but on a k-mesh and with its symmetry kept. That widened the gap by 0.01 eV. DD-RSH-CAM's share of exact exchange falls from 100% at short range to 11% at long range, which is the inverse of the crystal's electronic permittivity, and is half way between at 0.3 Å. Where a band edge is made of d levels whose shell isn't full, DD-RSH-CAM's gap can be far too wide: by 1 to 3 eV in the monoxides from MnO to NiO (Liu et al., 2020, J. Phys.: Condens. Matter 32, 015502). In our tests it is 0.7 eV too wide in TiO₂, whose shell is empty, and in LiCoO₂, whose cobalt has no moment, it is 6.5 eV where HSE06 gives 4.2.", "At each structure's end our DFT code searched for a lower electronic state, with the net spin free. The atoms were held in that search, so it can miss a state that is lower only once they have moved. For the states that count it found none more than 0.03 eV lower.", "With r²SCAN, VASP also relaxed the states that are stable or nearly so in a larger supercell, of 160 atoms whose images lie 12.9 Å apart, and corrected them likewise. That changed their energies by −0.02 eV at +1, −0.01 eV at 0, +0.10 eV at −1 and +0.07 eV at −3. DD-RSH-CAM wasn't run in that cell, and its energies at those charges are given the same changes. Any other charge takes the change of the nearest one that was repeated.", "As the Fermi level rises through the gap, the defect's charge seems to go from +1 to −3. (+1/−3) isn't settled: at a charge of −2, its hole might trap itself in so polar a crystal, and no distortion that would trap it was calculated. Whatever that state's energy, the charges −1 and −3 cross 1.16 eV above the valence-band top and 1.15 eV below the conduction-band bottom. The charge of +1 may not be stable at all, since the state at a charge of −2 may lie lower.", "Counting from the valence-band top, the study from r²SCAN's energies, in HSE06's gap of 2.3 eV, has (+1/−3) unsettled at 1.20 eV.", "At a charge of −3, it has 3 N at 1.64 to 1.71 Å, where Ta had 6 N at 1.94 to 2.25 Å (of which 3 N are now 2.88 to 2.95 Å away), and lies 0.8 Å off the site. At a charge of +1, it has 5 N at 1.74 to 2.07 Å, where Ta had 6 N at 1.94 to 2.25 Å (of which 1 N is now 2.53 Å away), and lies 0.6 Å off the site, and one N atom has moved 1.5 Å off its site, and two N have formed a bond of 1.23 Å.", "At a charge of −1 it can rearrange, but the best such structure that was found misses being stable by 0.54 eV where it comes nearest: it has 3 N at 1.65 to 1.73 Å, where Ta had 6 N at 1.94 to 2.25 Å (of which 3 N are now 2.74 to 3.44 Å away), and lies 0.9 Å off the site, and 2 N atoms have moved 0.6 to 0.8 Å off their sites, and two N have formed a bond of 1.44 Å.", "The defect's own relaxation in DD-RSH-CAM gained 0.06 eV at +1, 0.03 eV at 0, 0.06 eV at −1 and 0.02 eV at −3.", "The following capture's numbers are only for information, and aren't settled, since one of its two states isn't counted as stable. At a charge of 0 the defect can capture a hole from the valence-band top, which frees 1.70 eV. The atoms then move, by 2.3 amu^½ Å in mass-weighted distance, and give 0.86 eV to phonons, so the emission peaks at 0.84 eV. Of that relaxation, 0.16 eV is the correction for the cell's size, mostly for the ions' polarisation beyond it. The motion and its forces are only those within the cell. By the forces that set off that motion, the phonons' mean energy is 99 meV, and so the Huang–Rhys factor is 8.7. That makes the band 0.69 eV wide at half its height in the cold, and 0.71 eV at 300 K. The two states' parabolas cross 0.20 eV up, which is the classical barrier to capture without light. Any error in DD-RSH-CAM's gap passes into these energies. This capture is at the level (+1/0), 1.70 eV above the valence-band top and 0.61 eV below the conduction-band bottom. That isn't among the levels above, since the state at a charge of 0 misses being stable by 0.27 eV where it comes nearest. In that state, with one unpaired electron and 69% of the atoms' spin on two N, it has 5 N at 1.70 to 2.13 Å, where Ta had 6 N at 1.94 to 2.25 Å (of which 1 N is now 2.54 Å away), and lies 0.6 Å off the site, and one N atom has moved 1.5 Å off its site, and two N have formed a bond of 1.33 Å.", "These further numbers aren't settled. By DD-RSH-CAM's own states, at +1, 0, −1 and −3, (+1/−3) lies 0.88 eV below the conduction-band bottom."]}, "run_times": ["HSE06 single point, with a search for lower states, in our DFT code, 2 runs (80 atoms): 617 to 618 s each on 8 vCPUs (AMD EPYC, Intel Xeon).", "HSE06 relaxation, with a search for lower states, in our DFT code, 5 runs (80 atoms): 414 to 3,735 s each on 8 vCPUs (AMD EPYC, Intel Xeon).", "HSE06 band edges of the host in our DFT code (16 atoms): 33 s on 16 vCPUs (AMD EPYC).", "HSE06 relaxation of the host's own cell in our DFT code (16 atoms): 104 s on 8 vCPUs (AMD EPYC).", "HSE06 band edges of the host in our DFT code (16 atoms): 78 s on 8 vCPUs (AMD EPYC).", "DD-RSH-CAM single point, with a search for lower states, in our DFT code, 2 runs (80 atoms): 657 to 937 s each on 8 vCPUs (AMD EPYC, Intel Xeon).", "DD-RSH-CAM relaxation, with a search for lower states, in our DFT code, 5 runs (80 atoms): 778 to 3,432 s each on 8 vCPUs (AMD EPYC, Intel Xeon).", "DD-RSH-CAM band edges of the host in our DFT code (16 atoms): 43 s on 16 vCPUs (AMD EPYC).", "DD-RSH-CAM relaxation of the host's own cell in our DFT code (16 atoms): 138 s on 8 vCPUs (AMD EPYC).", "DD-RSH-CAM band edges of the host in our DFT code (16 atoms): 245 s on 8 vCPUs (Intel Xeon).", "HSE06 single point of a reference in our DFT code, 2 runs (1 to 2 atoms): 10 to 34 s each on 8 vCPUs (AMD EPYC).", "r²SCAN single point, with a search for lower states, in our DFT code, 3 runs (80 atoms): 58 to 232 s each on 8 vCPUs (AMD EPYC, Intel Xeon).", "r²SCAN single point of a reference in our DFT code, 2 runs (1 to 2 atoms): 2 to 5 s each on 8 vCPUs (AMD EPYC)."]}